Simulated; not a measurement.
{"formula": "K2SiH5F", "space_group": "I4mm", "property": "electric field gradients and quadrupole couplings", "method": {"name": "r²SCAN", "program": "dft", "known_error": "In our tests on 74 crystals, 83 quadrupole couplings of various elements lay typically 10% from the measured ones, and within 25% four times in five, though small ones can be far off."}, "notes": ["The gradients are for atoms at rest. Vzz is the tensor's principal value of largest size. A coupling is the size of eQVzz/h, for the isotope's tabulated quadrupole moment Q (Stone, IAEA, INDC(NDS)-0833, 2021). A site's number counts its element's sites in the structure's order.", "Our tests had no ²H.", "The remaining notes are on the crystal's structure and ground state.", "The gap in r²SCAN is typically 20 to 30% too narrow, by our tests."], "values": {"sites": {"K": {"Vzz_1e21_V_per_m2": -1.17, "asymmetry": 0.35, "Vzz_axis": "at right angles to c (towards a neighbouring F)", "isotope": "39K", "quadrupole_coupling_size_MHz": 1.7, "highest_NQR_line_MHz": 0.869}, "Si": {"Vzz_1e21_V_per_m2": 3.36, "asymmetry": 0.0}, "H1": {"Vzz_1e21_V_per_m2": 0.93, "asymmetry": 0.0, "isotope": "2H", "quadrupole_coupling_size_MHz": 0.064, "highest_NQR_line_MHz": 0.048}, "H2": {"Vzz_1e21_V_per_m2": 0.88, "asymmetry": 0.01, "isotope": "2H", "quadrupole_coupling_size_MHz": 0.061, "highest_NQR_line_MHz": 0.046}, "F": {"Vzz_1e21_V_per_m2": 8.42, "asymmetry": 0.0}}}, "structure": {"cell": {"a": 5.488, "c": 7.984}, "sites": [["K", "4b", 0, 0.5, 0], ["Si", "2a", 0, 0, 0.2398], ["H", "2a", 0, 0, 0.042], ["H", "8c", 0.2044, 0.2044, 0.2428], ["F", "2a", 0, 0, 0.463]], "relaxed_in": "r²SCAN", "starting_structure": "a calculated one from the Alexandria database"}, "ground_state": {"method": "r²SCAN", "program": "dft", "energy_above_hull_meV_per_atom": 0, "magnetic_order": "none"}, "run_times": {"this_property": ["r²SCAN single point with electric field gradients (9 atoms, 7×7×7 k-mesh): 6 s on 4 vCPUs (Intel Xeon)."]}}